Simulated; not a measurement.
{"formula": "Sn5Te7", "space_group": "C2/m", "property": "Mössbauer parameters", "of": {"nucleus": "119Sn"}, "method": {"name": "r²SCAN+rVV10", "program": "dft", "known_error": "In our tests its isomer shifts missed 27 measured ones by 0.12 mm/s on average, and its splittings were typically a quarter off, and too large for tin(II)."}, "notes": ["The parameters are for atoms at rest. Velocities are for the γ ray of 23.87 keV. The splitting has the sign of eQVzz, for the excited level's tabulated quadrupole moment Q of −132 mb (Stone, IAEA, INDC(NDS)-0833, 2021). A site's number counts its element's sites in the structure's order.", "The isomer shift is against CaSnO₃ or SnO₂, from the density at the nucleus by a straight line that is fitted to the measured shifts of 27 sites. How well it ranks similar crystals hasn't been tested.", "Spin–orbit coupling is left out, which can move the gradients at and beside Sn and Te. In our tests it moved some heavy elements' by next to nothing, and Bi's in Bi₂Se₃ by over half."], "caution": "The crystal's structure or ground state is in some doubt; see the notes after the results.", "values": {"sites": {"Sn1": {"isomer_shift_mm_per_s": 2.1, "quadrupole_splitting_mm_per_s": 0.19, "Vzz_1e21_V_per_m2": -2.17, "asymmetry": 0.52, "Vzz_axis": "at 13° to its shortest bond (to Te)"}, "Sn2": {"isomer_shift_mm_per_s": 2.49, "quadrupole_splitting_mm_per_s": -0.36, "Vzz_1e21_V_per_m2": 4.34, "asymmetry": 0.28, "Vzz_axis": "towards a neighbouring Te"}, "Sn3": {"isomer_shift_mm_per_s": 3.35, "quadrupole_splitting_mm_per_s": 0.64, "Vzz_1e21_V_per_m2": -7.41, "asymmetry": 0.48, "Vzz_axis": "at 57° to its shortest bond (to Te)"}}, "mean_isomer_shift_mm_per_s": 2.75}, "structure": {"cell": {"a": 14.031, "b": 4.31, "c": 13.247, "beta": 103.44}, "sites": [["Sn", "2a", 0, 0, 0], ["Sn", "4i", 0.1275, 0, 0.4405], ["Sn", "4i", 0.3294, 0, 0.1781], ["Te", "2d", 0, 0.5, 0.5], ["Te", "4i", 0.0187, 0, 0.7834], ["Te", "4i", 0.2689, 0, 0.6447], ["Te", "4i", 0.3477, 0, 0.9566]], "relaxed_in": "r²SCAN+rVV10", "starting_structure": "a calculated one from the Alexandria database"}, "ground_state": {"method": "r²SCAN+rVV10", "program": "dft", "energy_above_hull_meV_per_atom": 42, "magnetic_order": "none"}, "notes_on_the_results": {"notes": ["By Löwdin's projections, Sn1's valence shell holds 1.50 s and 2.23 p electrons, of which the p orbital along the axis of Vzz holds 0.75 electrons, and the two across it 0.74 each on average; Sn2's valence shell holds 1.60 s and 2.18 p electrons, of which the p orbital along the axis of Vzz holds 0.71 electrons, and the two across it 0.74 each on average; Sn3's valence shell holds 1.86 s and 2.01 p electrons, of which the p orbital along the axis of Vzz holds 0.74 electrons, and the two across it 0.63 each on average. These counts move charge from anions to cations, so they compare only between sites with like neighbours, and to about 0.03 electron. In our tests an imbalance of under 0.2 electron followed the gradient poorly. In a few test crystals an s electron was worth about +3.6 mm/s of shift, and a p electron −0.4.", "The remaining notes are on the crystal's structure and ground state.", "Another structure of this formula, one built by analogy with a form of Sn₄SbTe₇, in space group P-3m1, lies 42 meV per atom below the crystal."]}, "run_times": {"this_property": ["r²SCAN+rVV10 single point with electric field gradients, 2 runs (12 atoms): 19 s (240 k-points) and 37 s (540 k-points) on 16 vCPUs (AMD EPYC).", "r²SCAN+rVV10 single point (12 atoms, 240 k-points): 33 s on 16 vCPUs (AMD EPYC).", "Together these used 24 vCPU-minutes."]}}